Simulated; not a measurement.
{"formula": "AuTa2S4", "space_group": "Imm2", "property": "Bader charges", "method": {"name": "r²SCAN, with Bader's analysis of the density", "program": "our DFT code", "known_error": "In our tests on over 100 crystals, our DFT code's and VASP's mean charges of an element differed by 0.01 e in the median, and by about 0.3 e at most, in perchlorates, where our DFT code's match a calculation with all the electrons."}, "notes": ["Sites are numbered by element in the order of the structure's list, and are given only where an element's atoms differ by 0.05 e or more.", "A Bader charge is not an oxidation state: in a salt it's usually smaller, and in an alloy it also counts how the atoms share the space.", "Our own script averages the atoms' charges, and gives any maximum of the density on a bond between two like atoms of a non-metal or metalloid to those atoms.", "Electrons between the atoms, as in an electride, count as an atom's unless the density has a maximum there.", "The values leave out spin–orbit coupling."], "values": {"mean_charges_e": {"Au": 0.22, "Ta": 1.76, "S": -0.94}, "charges_of_unlike_sites_e": {"S1": -0.9, "S2": -0.97}, "mean_basin_volumes_Å3": {"Au": 30.5, "Ta": 13.0, "S": 22.8}}, "structure": {"cell": {"a": 3.353, "b": 15.282, "c": 5.821}, "sites": [["Au", "2a", 0, 0, 0], ["Ta", "4d", 0, 0.2497, 0.3318], ["S", "4d", 0, 0.1496, -0.0018], ["S", "4d", 0, 0.3494, -0.001]], "relaxed_in": "r²SCAN", "starting_structure": "a calculated one, made by putting other elements into a structure from the Materials Project or the Crystallography Open Database and relaxing it with the learned potential PET-OMat"}, "ground_state": {"method": "r²SCAN", "program": "our DFT code", "energy_above_hull_meV_per_atom": 21, "magnetic_order": "none"}, "run_times": {"this_property": ["Our DFT code, r²SCAN single point with Bader charges (7 atoms, 768 k-points): 42 s on 4 vCPUs (AMD EPYC)."]}}